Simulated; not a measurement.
{"title": "I• breaking the last Ge–Ge back bond of (*Ge)GeI₃, on Ge(111), with one H on each top Ge atom", "sort": "a radical's attack on the last back bond", "process": "chemical etching, by neutral molecules or atoms in a vacuum, with no ions, light or solvent", "equation": "(*Ge)GeI₃ + I(g) → *Ge• + GeI₄(g)", "notation": "A star marks an atom that is bound to the rest of the solid, a dot a dangling bond, and (g) one molecule or atom in the gas.", "surface": "Ge(111), with one H on each top Ge atom. In place of one H, a further Ge atom with I, I and I was bound to the surface.", "molecules": ["I, iodine atom"], "series": [{"series": "A radical breaks one of a surface atom's bonds (the surface: Ge(111), with one H on each top Ge atom; the site: 1; the bond: to *Ge (a back bond); the atom's end groups: I₃; the atom's bonds to the solid: 1; the atom that the radical attacks: the reacting one; the added atom: Ge)", "what_changes": "the etchant", "here": "I"}, {"series": "A radical breaks one of a surface atom's bonds (the etchant: X; the surface: Ge(111), with one H on each top Ge atom; the site: 1; the bond: to *Ge (a back bond); the atom's end groups: X₃; the atom's bonds to the solid: 1; the atom that the radical attacks: the reacting one; the added atom: Ge)", "what_changes": "the halogen X", "here": "I"}], "method": {"slab": "The slab was cut from the bulk crystal, with 3 bilayers and an H-capped back. The lowest bilayer and its H are held. For this record DFT relaxed all but the 27 held atoms of the slab's 75 (Ge₅₅H₁₇I₃), in a periodic cell of 12.00 by 12.00 Å at 120° (1.25 nm²) that is 30 Å high.", "dft": "Plane-wave PAW DFT, with a cutoff of 510 eV (around which the plane waves fade out), a 2×2 mesh of k-points shifted from Γ by 0.5 and 0.5 of a step, Gaussian smearing of 0.01 eV and a dipole correction. Each gas is one molecule in a box, at the same cutoff. Structures were converged on r²SCAN+rVV10's own forces, to 0.03 eV/Å unless a doubt says otherwise, by our optimiser, in which a learned potential only chooses the next point. Each energy is then a single point with a search for lower electronic states, magnetic ones included. The values in HSE06-D3(BJ), rev-vdW-DF2 and RPBE are such single points on r²SCAN+rVV10's structures, and not those methods' own minima or saddles. RPBE has no dispersion term, so can put a state that dispersion binds, as it does a large adsorbed molecule, far too high.", "search": "Paths were searched with the potential PET-MAD (PET-MAD-S 1.6, learned from r²SCAN without spin), with D3(BJ) added. From 1 choice of reacting atoms it relaxed 95 poses with the bonds half made, tried to climb from 1 of them to saddles, and drove the bonds from 10 other starts, and found 5 paths, repeats included. The lowest paths, if any, were then tried in DFT. Each saddle has a negative curvature in DFT, and was followed down on both sides. A lower path, or another reaction altogether, may exist. Any barrier between the gas and the path's start wasn't searched for in DFT. Beside those counts, a second search from 21 new starts, with another learned potential, offered DFT one further path. Paths that begin after some other reaction were refused. The lowest product was also sought by a second search, from new starts. The searches for paths gave DFT none of this step. In a further try DFT led the etchant to the bond along 5 open lines, which PET-MAD had helped to choose. On a line, one of the etchant's atoms was held near points 0.2 Å apart while the rest relaxed roughly, and was then let go. Saddles were sought freely from the humps of any line that ended as asked. Of 5 starts, 1 gave the step's new bonds with no other change, and 4 took the etchant to another atom or bond. The path that is given came from that try.", "zero_point_terms": "They are harmonic, from the vibrations of 10 atoms at and around the reacting bonds, with all the others held.", "warnings": "The optimiser's points go through the program's interface for dynamics, which can warn of a trajectory's energy whenever the search jumps to an unrelated structure. A real change of electronic state at a given structure shows against its single point, and is then listed as a doubt."}, "known_errors": ["For five abstractions of H from silanes and germane by H or Br atoms in the gas, whose measured activation energies are 0.03 to 0.22 eV, r²SCAN+rVV10 and HSE06-D3(BJ) gave no barrier, and CCSD(T) on r²SCAN+rVV10's paths was 67% too low, so all missed our mark. The highest step of one atom's removal didn't predict the measured activation energies of eight whole etches of Si and SiO₂, and missed our mark. Three of those, all by halogens or their atoms, had a stage for which no path to a stable product was found, and the other five were off by 0.8 eV on average (about 80%).", "In a random 44 steps with a whole barrier, a harder search from another seed moved that by a mean 0.04 eV (3%), and lowered no highest saddle by over 0.05 eV, but in two it found only a barrier 0.3 or 0.5 eV (5 or 48%) higher. Of eight with a partial or stray path, it lowered one by 1.05 eV (75% of those barriers' mean). Of 11 with no barrier, it gave a saddle in one. ", "Energies are electronic ones, extrapolated to no smearing, with no zero-point, thermal or entropy terms and no spin–orbit coupling. They hold for this slab and coverage, and the slab's size wasn't varied for this case.", "A radical's barrier depends on the side from which it comes, and even a harder search can miss the best side. "], "doubts": ["Semilocal DFT spreads an unpaired electron too widely, which usually lowers a radical's barriers, and can remove them.", "Spin–orbit coupling is left out. It lowers a free halogen atom more than a bound one, so energies from the gas are too low, slightly for Cl and most for I.", "Some of these results are doubtful; see the notes after them."], "reacting_bonds": {"mechanism_searched": "The radical binds to the reacting Ge atom, and the bond parts. An attack on the bond's other atom is another step.", "site_and_mechanism": "directly", "bonds_to_form": ["Ge72–I76"], "bonds_to_break": ["Ge72–Ge46"]}, "outcome": "One saddle was found on the path. In the adsorbed complex I76 is partly bonded to H68, at 1.89 Å. That counts as adsorption, since Ge51–H68 only stretches from 1.54 to 1.73 Å. A free etchant may well be drawn to another atom first.", "values": [{"quantity": "barrier", "definition": "The energy of the saddle less that of the adsorbed complex. The path itself starts 0.33 eV above the latter, and no barrier between those two was calculated.", "eV": {"r²SCAN+rVV10": 1.0, "HSE06-D3(BJ)": 1.2, "rev-vdW-DF2": 0.83, "RPBE": 0.92}, "agreement": "The slab's 3 methods with dispersion span 0.37 eV, or 37% of r²SCAN+rVV10's value.", "zero_point_term_to_add_eV": {"r²SCAN+rVV10": 0.07}}, {"quantity": "saddle's energy from the gas", "definition": "The energy of the saddle less that of the reactants apart. It's negative where the saddle lies below the gas's level.", "eV": {"r²SCAN+rVV10": 0.24, "HSE06-D3(BJ)": 0.39, "rev-vdW-DF2": -0.01, "RPBE": 0.5}, "agreement": "The slab's 3 methods with dispersion lie on both sides of zero, and span 0.40 eV, or 167% of r²SCAN+rVV10's value. RPBE, without dispersion, has the same sign as r²SCAN+rVV10.", "zero_point_term_to_add_eV": {"r²SCAN+rVV10": 0.0}}, {"quantity": "reverse barrier", "definition": "The energy of the saddle less that of the path's end.", "eV": {"r²SCAN+rVV10": 0.66, "HSE06-D3(BJ)": 0.55, "rev-vdW-DF2": 0.81, "RPBE": 1.37}, "agreement": "The slab's 3 methods with dispersion span 0.26 eV, or 39% of r²SCAN+rVV10's value.", "zero_point_term_to_add_eV": {"r²SCAN+rVV10": 0.0}}, {"quantity": "largest rise", "definition": "Each method's own largest rise from one state to a later one, between the reactants and the products, among the states that it calculated. In r²SCAN+rVV10 it's from the adsorbed complex to the saddle.", "eV": {"r²SCAN+rVV10": 1.0, "HSE06-D3(BJ)": 1.42, "rev-vdW-DF2": 0.83, "RPBE": 0.92}, "agreement": "The slab's 3 methods with dispersion span 0.59 eV, or 59% of r²SCAN+rVV10's value.", "zero_point_term_to_add_eV": {"r²SCAN+rVV10": 0.07}}, {"quantity": "adsorption energy", "definition": "The energy of the adsorbed complex less that of the reactants apart. It's negative where the gas binds, before it reacts. Only places near the reacting sites were searched.", "eV": {"r²SCAN+rVV10": -0.76, "HSE06-D3(BJ)": -0.82, "rev-vdW-DF2": -0.85, "RPBE": -0.42}, "agreement": "The slab's 3 methods with dispersion agree on the sign, and span 0.09 eV, or 12% of r²SCAN+rVV10's value. RPBE, without dispersion, has the same sign as r²SCAN+rVV10.", "zero_point_term_to_add_eV": {"r²SCAN+rVV10": -0.07}}, {"quantity": "reaction energy", "definition": "The energy of the products apart less that of the reactants apart. It's negative where the step releases energy. The surface after was relaxed from this path's end, and may not be in its lowest form.", "eV": {"r²SCAN+rVV10": 0.01, "HSE06-D3(BJ)": 0.61, "rev-vdW-DF2": -0.39, "RPBE": -1.14}, "agreement": "The slab's 3 methods with dispersion disagree on the sign, and span 1.00 eV.", "zero_point_term_to_add_eV": {"r²SCAN+rVV10": -0.01}}, {"quantity": "reaction energy to the lowest product found", "definition": "The same equation's energy, to the lowest product of a separate search over sites and conformers, which a learned potential proposed and DFT relaxed. No path to that product was calculated. This case's series take this value. Its route or site: directly. In it Ge46 is bonded to Ge40, Ge39 and Ge37. r²SCAN+rVV10 chose that product, and in rev-vdW-DF2 and RPBE the record's other one is lower.", "eV": {"r²SCAN+rVV10": -0.04, "HSE06-D3(BJ)": 0.37, "rev-vdW-DF2": -0.1, "RPBE": -0.86}, "agreement": "The slab's 3 methods with dispersion disagree on the sign, and span 0.47 eV. RPBE, without dispersion, has the same sign as r²SCAN+rVV10."}, {"quantity": "reaction energy before anything leaves", "definition": "The energy of the path's end less that of the reactants apart.", "eV": {"r²SCAN+rVV10": -0.42, "HSE06-D3(BJ)": -0.16, "rev-vdW-DF2": -0.82, "RPBE": -0.87}, "agreement": "The slab's 3 methods with dispersion agree on the sign, and span 0.66 eV, or 157% of r²SCAN+rVV10's value. RPBE, without dispersion, has the same sign as r²SCAN+rVV10.", "zero_point_term_to_add_eV": {"r²SCAN+rVV10": 0.0}}, {"quantity": "desorption energy of what leaves", "definition": "The energy of the products apart less that of the path's end. It includes the surface's relaxation afterwards, and no barrier to it was searched for.", "eV": {"r²SCAN+rVV10": 0.43, "HSE06-D3(BJ)": 0.77, "rev-vdW-DF2": 0.43, "RPBE": -0.27}, "agreement": "The slab's 3 methods with dispersion agree on the sign, and span 0.34 eV, or 79% of r²SCAN+rVV10's value. RPBE, without dispersion, has the opposite sign to r²SCAN+rVV10.", "zero_point_term_to_add_eV": {"r²SCAN+rVV10": 0.0}}], "notes": ["HSE06-D3(BJ)'s values are less sure, since the program warned of the saddle (gap may close, unstable filling)."], "states": {"about": "All of these are r²SCAN+rVV10's, unless a key names another method. An atom's number is its place in the cell, and a bonded neighbour is any atom within about 1.3 times the sum of the covalent radii, which at a saddle can be a mere contact. Energies count from the surface before the step, with any arriving gas far away. An imaginary wavenumber is from DFT's curvature along a direction that the optimiser's model gave, so its size is a lower limit. Stiff vibrations are the harmonic ones above 1300 cm⁻¹, of the atoms around the reacting bonds alone. Bader's charges are left out where their basins were doubtful, and on a slab with covalent bonds between like atoms, where their signs can mislead. Löwdin's are on another scale, and are too positive by the electrons that their orbitals miss, as their mean shows. Atoms' moments are Hirshfeld's. A slab's gap and edges are those of the whole thin slab at its k-points, surface states and underside included, so they aren't the material's own. Those points omit Γ, so they can overstate even the slab's gap, and serve only to compare states. Where a molecule has no bound empty level, its LUMO is a state of its box. The dipole is the whole cell's, and is positive where its positive end is on top.", "in_order": [{"state": "the surface before the step", "is": "a minimum", "lengths_Å": {"Ge72–Ge46": 2.49}, "stiff_vibrations_per_cm": [2027], "bonded_neighbours_Å": {"Ge46": "Ge39 2.45, Ge40 2.45, Ge37 2.46, Ge72 2.49", "Ge72": "Ge46 2.49, I73 2.55, I74 2.55, I75 2.55"}, "loewdin_charges_e": {"Ge46": 0.03, "Ge72": 0.3, "mean of all atoms": 0.03}, "gap_eV": {"r²SCAN+rVV10": 1.2, "HSE06-D3(BJ)": 1.6}, "band_edges_from_the_vacuum_eV": {"r²SCAN+rVV10": {"highest_filled": -5.19, "lowest_empty": -3.99}, "HSE06-D3(BJ)": {"highest_filled": -5.37, "lowest_empty": -3.77}}, "dipole_e_Å": -0.34}, {"state": "the arriving gas", "is": "an atom of I", "bonded_neighbours_Å": {"I76": "none"}, "loewdin_charges_e": {"I76": 0.01, "mean of all atoms": 0.01}, "moments_muB": {"molecule": 1.0, "I76": 1.0}}, {"state": "the adsorbed complex", "is": "a minimum off the path, the lowest that was found with the gas whole, which may lie at another site", "energy_eV": -0.76, "lengths_Å": {"I76–H68": 1.89, "I76–Ge51": 3.62}, "bonded_neighbours_Å": {"Ge51": "H68 1.73, Ge41 2.43, Ge45 2.43, Ge42 2.43", "H68": "Ge51 1.73, I76 1.89", "I76": "H68 1.89"}, "loewdin_charges_e": {"Ge51": 0.11, "H68": 0.0, "I76": -0.17, "mean of all atoms": 0.03}, "moments_muB": {"cell": 1.0, "I76": 0.44, "Ge51": 0.25}, "gap_eV": {"r²SCAN+rVV10": 0.25, "HSE06-D3(BJ)": 0.61}, "dipole_e_Å": -0.57, "other_bonds_since_the_reactants": "H68–I76 formed"}, {"state": "the path's start", "is": "a minimum", "energy_eV": -0.43, "lengths_Å": {"Ge72–I76": 4.3, "Ge72–Ge46": 2.49}, "other_bonds_since_the_reactants": "I73–I76 formed"}, {"state": "the saddle", "is": "a saddle", "energy_eV": 0.24, "lengths_Å": {"Ge72–I76": 3.05, "Ge72–Ge46": 2.58}, "angles_deg": {"Ge46–Ge72–I76": 173}, "imaginary_wavenumber_per_cm": 92, "stiff_vibrations_per_cm": [2030], "bonded_neighbours_Å": {"Ge46": "Ge37 2.47, Ge39 2.48, Ge40 2.48, Ge72 2.58", "Ge72": "I74 2.57, I75 2.57, I73 2.61, I76 3.05, Ge46 2.58", "I76": "Ge72 3.05"}, "loewdin_charges_e": {"Ge46": 0.03, "Ge72": 0.31, "I76": -0.21, "mean of all atoms": 0.03}, "moments_muB": {"cell": 1.0, "I76": 0.38, "I73": 0.11}, "gap_eV": {"r²SCAN+rVV10": 0.01, "HSE06-D3(BJ)": 0.01}, "dipole_e_Å": -0.98}, {"state": "the path's end", "is": "a minimum", "energy_eV": -0.42, "lengths_Å": {"Ge72–I76": 2.51, "Ge72–Ge46": 4.22}, "stiff_vibrations_per_cm": [2012], "bonded_neighbours_Å": {"Ge46": "Ge37 2.49, Ge39 2.52, Ge40 2.52", "Ge72": "I76 2.51, I73 2.51, I75 2.51, I74 2.51", "I76": "Ge72 2.51"}, "loewdin_charges_e": {"Ge46": -0.12, "Ge72": 0.39, "I76": -0.04, "mean of all atoms": 0.03}, "gap_eV": {"r²SCAN+rVV10": 0.0, "HSE06-D3(BJ)": 0.0}, "dipole_e_Å": -0.21}, {"state": "the surface after the step", "is": "a minimum", "stiff_vibrations_per_cm": [2031], "bonded_neighbours_Å": {"Ge46": "Ge37 2.49, Ge40 2.52, Ge39 2.52"}, "loewdin_charges_e": {"Ge46": -0.1, "mean of all atoms": 0.03}, "gap_eV": {"r²SCAN+rVV10": 0.0, "HSE06-D3(BJ)": 0.0}, "dipole_e_Å": -0.22}, {"state": "the leaving gas", "is": "a molecule of GeI₄", "lengths_Å": {"Ge72–I76": 2.51}, "bonded_neighbours_Å": {"Ge72": "I73 2.51, I76 2.51, I74 2.51, I75 2.51", "I76": "Ge72 2.51"}, "loewdin_charges_e": {"Ge72": 0.4, "I76": -0.04, "mean of all atoms": 0.05}, "homo_lumo_gap_eV": {"r²SCAN+rVV10": 2.75, "HSE06-D3(BJ)": 3.45}}]}, "structures": {"about": "Positions in Å of the reacting groups and the atoms that hold them, with the vacuum along +z. The minima and saddles are r²SCAN+rVV10's. The slab is periodic in its plane, so two bonded atoms may be printed a cell apart.", "the path's start": "Ge37 1.98 8.09 14.09; Ge39 4.01 4.59 14.10; Ge40 6.03 8.09 14.09; Ge46 4.01 6.92 14.84; Ge72 3.98 6.94 17.33; I73 6.05 5.75 18.32; I74 4.03 9.25 18.36; I75 2.00 5.74 18.37; I76 5.20 6.23 21.39", "the saddle": "Ge37 2.03 8.07 14.17; Ge39 4.01 4.63 14.16; Ge40 5.99 8.07 14.16; Ge46 4.01 6.92 15.10; Ge72 4.03 6.91 17.67; I73 6.27 5.61 17.98; I74 3.98 9.45 18.04; I75 1.80 5.68 18.05; I76 4.36 6.72 20.70", "the path's end": "Ge37 2.15 8.00 14.12; Ge39 4.02 4.75 14.11; Ge40 5.89 8.00 14.11; Ge46 4.00 6.92 15.39; Ge72 4.02 6.91 19.61; I73 6.07 5.72 18.80; I74 4.02 9.28 18.78; I75 1.97 5.72 18.78; I76 4.01 6.92 22.13"}, "notes_on_the_results": {"doubts": ["By the path's start, I73–I76 formed too. The equation doesn't show that, and the energies include it.", "In the path's end and the surface after the step the total moment doesn't fit the number of electrons, since levels are partly filled over the k-points. That is no true spin state of one reacting site."]}, "run_times": ["relaxations with the learned potential PET-MAD and D3(BJ) (75 atoms): 30 s on 8 vCPUs (Intel Xeon).", "r²SCAN+rVV10 relaxation, with the learned potential PET-MAD choosing the steps, 11 runs (71 to 76 atoms): 128 to 5,296 s each on 16 vCPUs (AMD EPYC, Intel Xeon, Intel Xeon 6975P-C).", "r²SCAN+rVV10 single point, with a search for lower electronic states, 17 runs (71 to 76 atoms): 151 to 739 s each on 16 vCPUs (AMD EPYC, AMD EPYC 9755, Intel Xeon, Intel Xeon 6975P-C).", "search for the step's paths with the learned potential PET-MAD and D3(BJ), 2 runs (76 atoms): 1,884 to 4,404 s each on 16 vCPUs (AMD EPYC).", "starts for a second search with the learned potential PET-MAD and D3(BJ), 2 runs (76 atoms): 115 to 125 s each on 8 vCPUs (AMD EPYC, Intel Xeon).", "searches for saddles and their ends with a learned potential, and not DFT, 2 runs (76 atoms): 25 to 45 s each on one shared H100.", "single points on a second search's paths with the learned potential PET-MAD and D3(BJ), 2 runs (76 atoms): 38 to 75 s each on 4 vCPUs (AMD EPYC).", "r²SCAN+rVV10 relaxation of a molecule in the DFT code, with the learned potential PET-MAD choosing the steps, 4 runs (1 to 5 atoms): 26 to 49 s each on 8 vCPUs (AMD EPYC, AMD EPYC 9755, Intel Xeon).", "r²SCAN+rVV10 single point of a molecule in the DFT code, with a search for lower electronic states, 4 runs (1 to 5 atoms): 28 to 74 s each on 8 vCPUs (AMD EPYC, AMD EPYC 9755, Intel Xeon).", "r²SCAN+rVV10 search for saddles and their ends in the DFT code, with the learned potential PET-MAD choosing the steps, 2 runs (76 atoms): 4,970 to 7,341 s each on 16 vCPUs (AMD EPYC).", "search for the lowest product with the learned potential PET-MAD and D3(BJ) (76 atoms): 79 s on 16 vCPUs (AMD EPYC).", "first guesses at the step's saddles with the learned potential PET-MAD and D3(BJ) (76 atoms): 92 s on 16 vCPUs (AMD EPYC).", "relaxations with a learned potential, and not DFT (71 atoms): 4 s on one shared H100.", "checks of the proposed structures with the learned potential PET-MAD and D3(BJ) (76 atoms): 22 s on 8 vCPUs (Intel Xeon).", "rev-vdW-DF2 single point of a molecule in the DFT code, with a search for lower electronic states, 2 runs (1 to 5 atoms): 21 to 57 s each on 8 vCPUs (AMD EPYC, AMD EPYC 9755).", "RPBE single point of a molecule in the DFT code, with a search for lower electronic states, 2 runs (1 to 5 atoms): 13 to 26 s each on 8 vCPUs (AMD EPYC, AMD EPYC 9755).", "HSE06-D3(BJ) single point of a molecule in the DFT code, with a search for lower electronic states, 2 runs (1 to 5 atoms): 38 to 60 s each on 8 vCPUs (AMD EPYC, AMD EPYC 9755).", "rev-vdW-DF2 single point, with a search for lower electronic states, 4 runs (71 to 76 atoms): 119 to 466 s each on 16 vCPUs (AMD EPYC, AMD EPYC 9755, Intel Xeon).", "RPBE single point, with a search for lower electronic states, 4 runs (71 to 76 atoms): 90 to 382 s each on 16 vCPUs (AMD EPYC 9755, Intel Xeon).", "HSE06-D3(BJ) single point, with a search for lower electronic states, 4 runs (71 to 76 atoms): 21 to 28 s each on one H100.", "r²SCAN+rVV10 force constants by finite differences in the DFT code, 10 runs (71 to 76 atoms): 1,266 to 6,299 s each on 16 vCPUs (AMD EPYC 9755, Intel Xeon 6975P-C, Intel Xeon Platinum 8259CL).", "r²SCAN+rVV10 force constants by finite differences in the DFT code, 2 runs (1 to 5 atoms): 93 to 137 s each on 8 vCPUs (AMD EPYC, AMD EPYC 9755).", "rev-vdW-DF2 single points on 3 structures in the DFT code, with a search for lower electronic states (76 atoms): 1,436 s on 16 vCPUs (AMD EPYC 9755).", "RPBE single points on 3 structures in the DFT code, with a search for lower electronic states (76 atoms): 1,162 s on 16 vCPUs (AMD EPYC 9755).", "HSE06-D3(BJ) single points on 3 structures in the DFT code, with a search for lower electronic states (76 atoms): 69 s on one H100.", "single points of a molecule or a capped cluster in HSE06-D3(BJ), ωB97M-V, r²SCAN+rVV10, in a triple-zeta basis, in the DFT code, 2 runs (1 to 22 atoms): 7 to 61 s each on 8 vCPUs (AMD EPYC, AMD EPYC 9755).", "single points of a molecule or a capped cluster in HSE06-D3(BJ), ωB97M-V, r²SCAN+rVV10, in a triple-zeta basis, in the DFT code, 2 runs (23 atoms): 74 to 175 s each on 16 vCPUs (AMD EPYC 9755).", "search for open lines to the bond with the learned potential PET-MAD and D3(BJ) (76 atoms): 426 s on 16 vCPUs (AMD EPYC).", "r²SCAN+rVV10 search for a direct attack in the DFT code, with the learned potential PET-MAD choosing the steps, 5 runs (76 atoms): 2,139 to 6,420 s each on 16 vCPUs (AMD EPYC, Intel Xeon).", "rev-vdW-DF2 single points on 4 structures in the DFT code, with a search for lower electronic states (76 atoms): 1,308 s on 16 vCPUs (AMD EPYC 9755).", "RPBE single points on 4 structures in the DFT code, with a search for lower electronic states (76 atoms): 1,445 s on 16 vCPUs (AMD EPYC 9755).", "HSE06-D3(BJ) single points on 4 structures in the DFT code, with a search for lower electronic states (76 atoms): 186 s on one H100."]}